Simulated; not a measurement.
{"formula": "Ga4TiO8", "space_group": "C2/m", "property": "point defect", "of": {"defect": "interstitial Ga"}, "method": {"name": "r²SCAN supercell at one k-point, searched from several starting structures in PBEsol, relaxed in VASP, given its energies by single points in our DFT code, corrected for its size, and set against HSE06's band edges", "program": "VASP 6.6.1 for the supercells' structures, with our DFT code for their energies, our DFT code for the band edges and the permittivity, and pydefect 0.10.1 for the correction", "known_error": "This sort of defect wasn't checked systematically, but donors' levels deeper than 0.1 eV were 0.4 eV from measured ones on average, and anion vacancies' 0.6 eV; formation energies were 0.5 eV off for Schottky and Frenkel pairs, nearly all in halides, and a like calculation of neutral oxygen vacancies was 0.8 eV off. All those tests but the oxygen vacancies' had VASP's energies for the supercells, and not our DFT code's. The cells weren't relaxed again in our DFT code, which would usually change the energies only slightly. A capture's relaxation and emission peak are more sensitive to that."}, "notes": ["Charges from +3 to −1 were calculated, in a supercell of 65 atoms whose images lie 9.5 Å apart. There, at one mean-value k-point, away from Γ, VASP relaxed eleven defect structures with PBEsol, and then, with r²SCAN, the best at each charge that the defect held. A relaxation stops, often at its first step in the second functional, once it is predicted to gain under 4 meV more in the first or 8 meV in the second, and that gain is counted. One that runs out of steps may have up to 50 meV left. The size correction (after Kumagai and Oba) uses a static permittivity of 10 to 79 by axis.", "The remaining notes are on the crystal's structure and ground state.", "The gap in r²SCAN is typically 20 to 30% too narrow, by our tests."], "caution": "Some of these results are doubtful; see the notes after them.", "values": {"host_band_gap_eV": 4.26, "stable_charges": [3, 1, 0], "further_charges_may_be_stable": true, "transition_levels": [{"charges": "+3/+1", "above_valence_band_eV": 3.17, "below_conduction_band_eV": 1.09}, {"charges": "+1/0", "above_valence_band_eV": null, "below_conduction_band_eV": null}], "formation_energy_with_fermi_level_at_valence_band_top_eV": {"+3": -8.05, "+2": -4.72, "+1": -1.71, "0": null}, "formation_energy_with_fermi_level_in_mid_gap_eV": -1.66, "growth_for_these_energies": {"favours_the_defect": "most", "chemical_potentials_from_elements_at_0_K_eV": {"Ga": -0.18}, "in_equilibrium_with": ["solid Ga₂O₃ from the Materials Project", "solid GaO from our own calculations"]}, "opposite_growth": {"chemical_potentials_from_elements_at_0_K_eV": {"Ga": -3.57}, "in_equilibrium_with": ["O₂ gas at 1000 K and 1 bar", "solid Ga₂O₃ from the Materials Project"], "adds_to_formation_energy_eV": 3.39}, "capture_of_a_carrier": {"charge_before": 1, "captures": "hole", "zero_phonon_line_eV": 3.01, "relaxation_energy_eV": 1.12, "mean_phonon_energy_meV": 55, "huang_rhys_factor": 20.3, "classical_barrier_to_nonradiative_capture_eV": 0.8, "emission_peak_if_radiative_eV": 1.89, "emission_width_at_300_K_eV": 0.66}}, "structure": {"cell": {"a": 12.234, "b": 3.023, "c": 9.495, "beta": 124.29}, "sites": [["Ga", "4i", 0.2402, 0, 0.6362], ["Ga", "4i", 0.4642, 0, 0.2877], ["Ti", "2a", 0, 0, 0], ["O", "4i", 0.1076, 0, 0.6891], ["O", "4i", 0.1657, 0, 0.2202], ["O", "4i", 0.3547, 0, 0.5406], ["O", "4i", 0.4428, 0, 0.0794]], "relaxed_in": "r²SCAN", "starting_structure": "a calculated one from the Materials Project"}, "ground_state": {"method": "r²SCAN", "program": "our DFT code", "energy_above_hull_meV_per_atom": 5, "magnetic_order": "none"}, "notes_on_the_results": {"notes": ["Aligned by the mean electrostatic potential, HSE06's valence-band top lies 0.79 eV below r²SCAN's, and its conduction-band bottom 0.51 eV above r²SCAN's, whose gap is 2.97 eV with the supercell's settings. Unless it is said below, a deep level stays put while those edges move, so its depth changes by that edge's shift.", "The formation energies and levels are from single points in our DFT code with r²SCAN, at the same k-point, on the structures that VASP relaxed: the perfect cell's and the defect's at charges of +3, +2, +1, 0 and −1. The elements' energies are our DFT code's too, as the chemical potentials are. The structures, the spins, the orbitals that decide which states count, the band masses and the relaxation that follows a capture are VASP's. So are r²SCAN's own gap and band edges above, and the energy by which the perfect crystal traps a carrier, which therefore compares only roughly with the energies here.", "The level (+3/+1) takes more than one electron at once (negative U), and there the charge +2 lies 0.16 eV higher. The level (+1/0) isn't settled: at a charge of 0, its electron might trap itself in so polar a crystal, and no distortion that would trap it was calculated. It isn't known whether the defect can turn negative.", "At a charge of +3, it has 4 O at 1.94 to 2.00 Å. At a charge of +1, it has 3 O at 2.12 to 2.15 Å.", "These energies put the crystal 5 meV per atom above its competing phases of other formulas, which is within the functional's error, so it is taken as level with them, which narrows the chemical potentials' range or fixes them. From its element at 0 K, whatever else that would form, it costs 0.18 eV less.", "At a charge of +1 the defect can capture a hole from the valence-band top, which frees 3.01 eV. The atoms then move, by 2.1 amu^½ Å in mass-weighted distance, and give 1.12 eV to phonons, so the emission peaks at 1.89 eV. Of that relaxation, 0.39 eV is the correction for the cell's size, mostly for the ions' polarisation beyond it. The motion and its forces are only those within the cell. By the forces that set off that motion, the phonons' mean energy is 55 meV, and so the Huang–Rhys factor is 20. That makes the band 0.58 eV wide at half its height in the cold, and 0.66 eV at 300 K. The two states' parabolas cross 0.80 eV up, which is the classical barrier to capture without light. Any error in HSE06's gap passes into these energies. This capture is at the level (+2/+1), 3.01 eV above the valence-band top and 1.25 eV below the conduction-band bottom. That isn't among the levels above, since the state at a charge of +2 misses being stable by 0.16 eV where it comes nearest. In that state, with one unpaired electron and 51% of the atoms' spin on one Ga, it has 3 O at 1.98 to 2.02 Å. Stiff modes rule the phonons' mean energy, so the Huang–Rhys factor is a lower bound. The hole is taken from its band's edge, though by this method it first traps itself in this crystal, by 0.85 eV, which would lower the zero-phonon line by as much. In our tests in GaN, this method's emission peaks were 0.15 to 0.9 eV too low.", "These further numbers aren't settled. By r²SCAN's own states, at +3, +2, +1, 0 and −1, (+1/0) lies 0.02 eV inside the conduction band. A carrier in a wide orbital is counted from its band edge there, and moves with it from r²SCAN to HSE06. The energy of so spread an electron depends on the cell. At its one k-point, the perfect crystal's lowest empty level lies 0.22 eV above the conduction-band bottom.", "These numbers aren't settled, and are only for information. With the Fermi level at the valence-band top, the formation energy came out at 2.52 eV or less at a charge of 0. A bound isn't a run's energy, but that of the next charge with a weakly bound carrier added.", "With the Fermi level at the valence-band top, the formation energy is 7.57 eV at a charge of −1. By these runs that charge is never stable, and in a larger cell the defect may not keep it.", "O₂ is taken as no richer than at 1000 K and 1 bar, and all else is at 0 K. With the Fermi level less than 2.68 eV above the valence-band top its energy is below zero, so it would form until it had pushed the Fermi level back.", "The size correction reaches 1.5 eV, so the energy at a charge of +3 is less sure. Each charge's spin was chosen at a k-point that splits degenerate levels, and in PBEsol unless another came close there, so a higher one may be the true one. Only its likeliest places were calculated, so a lower one may have been missed. Only the nearest neighbours are listed, so longer bonds may be left out. In such a compound of Ti, HSE06's gap may be too wide as well as too narrow, and the levels' depths err with it. The edges' error also passes into the formation energies of charged states, and of those with a shallow or localised carrier."]}, "run_times": {"this_property": ["Our DFT code, r²SCAN single point (13 atoms, 81 k-points): 9 s on 4 vCPUs (AMD EPYC).", "Our DFT code, HSE06 single point with band energies (13 atoms, 81 k-points, bands at 1 k-point): 51 s on 16 vCPUs (AMD EPYC).", "Our DFT code, r²SCAN single point with band energies (13 atoms, 135 k-points, bands at 4 k-points): 10 s on 4 vCPUs (AMD EPYC).", "Our DFT code, r²SCAN DFPT Γ-point phonons, permittivity and Born charges with their ground state (13 atoms, 81 k-points, further k-points of its own for the field's response): 31 s on 16 vCPUs (AMD EPYC).", "Our DFT code, r²SCAN DFPT Γ-point phonons with their ground state (13 atoms, 240 k-points): 30 s on 16 vCPUs (AMD EPYC).", "pydefect, finite-size charge corrections, 16 runs: 3 to 4 s each on 4 vCPUs (AMD EPYC), summing to 51 s.", "Our DFT code, r²SCAN single point, 6 runs (1 k-point): from 15 s (66 atoms, charged cell) to 33 s (66 atoms, spin-polarised) on 4 vCPUs (Intel Xeon), summing to 2.3 min.", "Its runs, timed or not, include those on the perfect crystal, and any on an element, but not those behind its hull of competing phases."]}}